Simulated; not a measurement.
{"film": "RuAl", "face": "RuAl(110)", "precursor": "RuO4", "co_reactants": ["AlCl3", "H2"], "about": "A calculated cycle of thermal atomic layer deposition (ALD), in growth on one face of the film itself, so it says nothing of nucleation on another material. Its values are calculated, and use a measurement only where they say so. The precursor and the process may never have been tried, and volatility wasn't calculated. * marks an adsorbed species, (g) a gas and (s) a solid. Formulas show which atoms are joined, and no multiple bonds.", "caveat": "In rev-vdW-DF2's tests of this slab with Cl, CO and an adatom, a finer k-mesh than the energies' moved an energy of adsorption by up to 0.007 eV (0.4%), a wider cell (where the site was the same) by 0.01 eV (0.6%), and more held layers by 0.05 eV (2.7%), where the percentages are of those energies' mean size. The clean slab has no moment in rev-vdW-DF2, but r²SCAN+rVV10 has a magnetic state that is 1 meV an atom lower, which isn't used.", "series": ["Thermal ALD on RuAl(110) with AlCl3 and then H2, in which the metal's precursor changes", "Thermal ALD on RuAl(110) from RuO4, in which the co-reactant changes", "Thermal ALD from RuO4 and AlCl3 and then H2, in which the film or its face changes"], "conditions": "RuO4 at 10 Pa for 2 s, then AlCl3 at 100 Pa for 10 s, then H2 at 100 Pa for 10 s, each followed by 5 s in vacuum. Single AlCl3 units are in equilibrium with larger molecules, which are taken to land as such units with no barrier.", "method": {"slab": "The slab was cut from the crystal at rev-vdW-DF2's lattice (a = 2.993 Å), and is 6.3 Å thick, with its lowest 50% of atoms held and Al and Ru outermost. In rev-vdW-DF2 its surface energy is 42% above that of the lowest face that was tried, (100), at chemical potentials midway between those of the film's equilibria with its two neighbouring solids.", "dft": "Plane-wave PAW DFT in our DFT code. Each adsorbed fragment and each step was calculated alone on a slab about 11 to 14 Å wide. Learned potentials proposed poses and paths, and rev-vdW-DF2 gave the structures and the adsorbates' harmonic vibrations. r²SCAN+rVV10, optB88-vdW and RPBE are single points on those. optB88-vdW is close kin to rev-vdW-DF2, so their agreement shows little. RPBE has no dispersion, and can leave a molecule unbound on those structures, which acts as a false barrier to its landing, so its kinetics means little for bulky precursors. r²SCAN+rVV10 would make this slab a magnet, so for states with a moment it ran without spin, and rev-vdW-DF2's change with spin was added. ", "network": "The steps were listed by rule: the loss of each ligand, the scissions of small fragments, chosen transfers of H and of ligands, and the ways to volatile products. A step outside that list may be faster. A metal complex or silane that any of our cycles doses is taken only in the pose in which it lands, even where a step makes it on the face. Some have a form that is lower by 0.2 to about 2 eV, so such a step can be far too slow. The co-reactant by itself runs on all this cycle's steps, which depend on the precursor's ligands, so its own deposit, and whether growth counts as self-limited, can differ greatly between cycles on one face.", "rates": "Harmonic transition-state theory, on the adsorbates' own modes less a saddle's lowest, with those under 50 cm⁻¹ raised to that, and ideal gases with their full entropy. There's no tunnelling, and equivalent paths count once. Diffusion and a molecule's landing in its adsorbed state are assumed to have no barrier. An atom joins or leaves a solid, with no barrier, as a bare adatom. On a flat face a lone one usually lies well above the solid, so the last ligand may leave more easily at a real step or island. A metal atom can also do so with one of the face's O, as at a kink, and in a further run with one halogen. Either can give etching, which may or may not be real. Where DFT's layers of a compound film's own elements, or of Al or Zn, gather into islands, atoms also pass straight between those and the solids, which can speed etching as well as growth, though a step's values are a lone adatom's. Other atoms first have to leave theirs.", "simulation": "Our own mean-field rate equations, with 15 sites a nm² and nothing fitted to measurements, ran from the clean face for up to 100 cycles. Residues can go on building up for thousands, so even a growth that isn't marked as still changing may later fall, or stop. By-products never return, one with a metal, Si or B but no C or H leaves no faster than its vapour pressure in that functional allows (where it isn't also a reactant, and the calculated solids and 100 Pa of O2 can make it up; RPBE's is often many powers of ten above the others', and can give false etching), and the face keeps its structure. In a cycle, residues stay on top and block the face, and a solid that their chemical potentials favour is only noted. The precursor was also run by itself, on the steps that all its cycles on this face share, and once more with its metal's carbides, nitrides, oxides and phosphides free to grow and one atomic layer of the film within reach. Any carbon of its own can also become graphite, with no barrier, in a third such run, and in no other. In those three its own O, and its N except on a nitride, are crowded as its other fragments are. No other solid has a surface of its own, so the model can miss the growth of an oxide that ends a real window. The cycles ended sooner only where they repeated exactly, or were very slow to integrate. Any others are marked as still changing if their deposit varied by over 5% plus 0.005 atoms a nm² in the last 30, unless they swing. A swing's mean can depend on the time steps. The metal and each calculated compound of the film's two elements can grow, with no barrier to nucleation or to mixing, though a bare metal atom reaches a compound only through its pure solid, and one atomic layer of the earlier film can react in each cycle, or in the whole of a reactant's run by itself. Many windows rest on that depth. Bare foreign adatoms that are under 1e-20 a site name no solid, unless the face also holds islands of them, or bare carbon chains. A gas whose solids weren't calculated is assumed to have another halide's vapour pressure: RuCl3 takes RuI3's. In rev-vdW-DF2 at 300 °C, 37 pairs of one metal's like chlorides, bromides and iodides, of which at least one was under 100 Pa, differed by a mean 0.8 powers of ten (6% of the free energy of vaporisation), and Mo's and Rh's fluorides by up to 4.", "crowding": "A fragment's binding weakens as in DFT's layers of it, or of one with the same two or more atoms other than H, and steeply beyond the densest, which a small cell can make too sharp for a large ligand. Any other, and NH3, is raised by the layer's spreading pressure times its van der Waals footprint, and if it's volatile by at most its binding. Any attraction in DFT's layers is left out, unless single atoms gather into islands. A gas with a calculated vapour pressure counts as volatile above 1e-4 Pa, a sharp switch that can itself start or stop the growth. Only this cycle's own layers lend their curves, so another cycle on this face may crowd the same fragment differently. A molecule that may lie on top of the layer takes almost no room, so one that evaporates slowly can pile up past a layer. A metal complex's saddle is raised as its reactants are, and any other by the mean of its two sides. There are no hydrogen bonds between unlike species, so NH3 and H2O are hindered too much. In 5678 of our rev-vdW-DF2 calculations of a fragment or a saddle in a layer of another, made after this rule was chosen, the mean rise was 0.52 eV, and 0.80 eV by this rule, whose mean error was 0.50 eV (77% of the rises' mean size). 40% of those layers were of O, CO, Cl or F, and 75% on pure metals. A full layer can jam, since a step's products need their whole size in it, which can give a false lack of growth. Growth can be very sensitive to those sizes: making one residue 7% smaller cut one cycle's a hundredfold, and giving fragments that differ only in H their own sizes, in place of one, moved some onsets by over 200 K, in several functionals alike. The model also assumes that H crowds only H, that bare metal atoms crowd only each other, that a co-reactant's own O, N, halogen, Si, B, Al or Zn species crowd only each other (but for O beside a halide or oxide precursor), and that all the rest crowd each other. In DFT's layers those groups do crowd each other. The assumption stands in for a real layer's defects and for reactions on top of it, so the groups' amounts can add up to more than a real face holds. One further run has a single group."}, "checks_against_measurements": ["This model missed our pass mark against published processes (70% of each outcome right, and temperatures within 50 K, better than guessing their median and 75% in order). So did an earlier version, whose cases guided its changes. It ran at its own doses, on flat faces, and is fitted to no case, but wasn't built blind to any. Growth counted, self-limited or not, at any temperature that the paper tried, unless one foreign solid stayed favoured. The figures are rev-vdW-DF2's. Its new cases are too few for a pass. Of 6 processes that grew the metal, it grew it in 3, but all of those are just old cases with one more dose. In 6 that grew an oxide or a nitride, it grew no metal, but nothing else either. For 7 precursors, its temperatures of decomposition were a mean 219 K from the published ones (42% of the absolute temperature; +162 K with its sign), or 120 K (23%; +40 K) if their carbon can become graphite, against 85 K for guessing their median. Many of the published ones are only upper bounds, and one is disputed. On the old cases, which are no test of the changes, it grew the metal in 19 of the 24 that did (RPBE in 4, and rev-vdW-DF2 in 2 if every adsorbate crowds every other), and wrongly in 3 of the 11 that didn't. It was off by 78 K (16%; +58 K) in 18 lowest reported temperatures of growth, against 47 K for guessing, and by 267 K (50%; +255 K) in 8 of decomposition, or 126 K (24%; +37 K) with graphite, against 86 K. Temperatures outside 50 to 650 °C count as those ends, and without graphite 9 of the 15 precursors didn't decompose below 650 °C. Most of the processes that grew the metal burn the ligands of Ru, Rh or Ir, and none confirms the model's growth from a chloride, or of a silicide or an aluminide.", "The model also missed our pass mark on published processes for Co, Cu, Ni, Pt, W and four nitrides, with no silicide or aluminide among them. They were listed beforehand, but the model was then changed after runs on closely related cycles, and a few weren't calculated. In rev-vdW-DF2 it grew the metal in 13 of 15 that did (7 if every adsorbate crowds every other, and 4 in RPBE), though two of those were only a Cu precursor's own decomposition. The count stayed at 13 until more of nitrogen's steps were added, which made it 14, but that came after these results had been seen, so the gain is no test. It grew the metal in just 2 of 12 more that had been set aside as poorer tests. It grew a conducting nitride in 2 of 10 that did, and only from 450 °C. Of 28 that gave an oxide, another nitride or nothing, it wrongly grew the conductor in 11 (4 with that crowding), and nothing in 14. With O₂ or O₃ as the only co-reactant, all 12 processes of Co, Cu, Ni and W really gave oxides, but it gave the metal in 7. It was off by a mean 122 K (23% of the absolute temperature; +89 K with its sign) in 11 lowest reported temperatures of growth, most of all on the nitrides, against 79 K for guessing their median. In 11 temperatures of decomposition, many only bounds and none on Cu or Ni, it was off by 264 K (51%; +264 K), or 135 K (26%; +84 K) with graphite, against 66 K. Those figures count as 650 °C the 2 that didn't grow below that, and the 7 that didn't decompose (1 with graphite).", "Against the tabulated enthalpies of 26 whole reactions of 12 precursors (halides, carbonyls and RuO₄), for each molecule of precursor, the mean absolute error was 1.57 eV (47% of the mean size) in rev-vdW-DF2, 1.59 (47%) in r²SCAN+rVV10, 1.94 (57%) in optB88-vdW and 1.76 (52%) in RPBE. Every one was too far uphill in every method, so the methods' spread doesn't show this error. VASP repeated three of them in all but RPBE, and was a further 0.05 to 0.36 eV uphill (2% to 13% of the error). In rev-vdW-DF2, 93 differences between them of over 0.3 eV (5.1 on average) were 15% off, and 95% had the right sign. So rev-vdW-DF2 missed our pass mark (0.5 eV and 15%). For 3 that burn two precursors' ligands, the mean absolute error was 5.53 eV (8.9% of the mean size) in rev-vdW-DF2, 4.46 (7.1%) in r²SCAN+rVV10, 5.67 (9.1%) in optB88-vdW and 4.88 (7.8%) in RPBE. So rev-vdW-DF2 missed our pass mark (the same).", "Against 15 barriers of small molecules on Ru, Rh, Ir and NiAl, derived from measurements (three are those of functionals that match molecular beams, one of them RPBE), the mean absolute error was 0.41 eV (46% of the mean size) in rev-vdW-DF2, 0.50 (55%) in r²SCAN+rVV10, 0.35 (39%) in optB88-vdW and 0.16 (18%) in RPBE. On average rev-vdW-DF2 put the 7 from the gas 0.56 eV (77%) too low, the 5 splittings on the surface 0.29 eV (31%) too low and the 3 recombinations 0.28 eV (22%) too high. In rev-vdW-DF2, 29 differences between them of over 0.2 eV (0.87 on average) were 58% off, and 86% had the right sign. So rev-vdW-DF2 missed our pass mark (0.2 eV and 25%, with differences under 50% off and 85% right in sign). RPBE met it. Trends between faces are barely tested. No measured case had a halogen, a precursor or a large ligand, or was on Mo or a silicide.", "Against 9 binding energies of H, O and small molecules on Ru, Rh and Ir, derived from measurements, the mean absolute error was 0.33 eV (29% of the mean size) in rev-vdW-DF2, 0.49 (43%) in r²SCAN+rVV10, 0.33 (29%) in optB88-vdW and 0.29 (25%) in RPBE. In rev-vdW-DF2, all of them were too strong. RPBE's error is mostly that of NH₃ and two alkanes, which it binds too weakly or not at all. In rev-vdW-DF2, 7 differences between them of over 0.2 eV (0.61 on average) were 25% off, and 100% had the right sign. So rev-vdW-DF2 missed our pass mark (0.2 eV and 25%, with differences under 50% off and 85% right in sign). Trends between faces are barely tested. No measured case had a halogen, a precursor or a large ligand, or was on Mo or a compound."], "this_network": {"fragments": 31, "steps": {"with a saddle": 36, "with no saddle on their lowest proposed path": 1, "with an estimated top": 1, "dropped, since a fragment of theirs falls apart by itself": 2}, "layers": 7}, "how_steps_are_given": "Each functional's list is the reaction energy and the barrier (electronic, in eV), and log10 of the rate constant per second at 200, 300 and 400 °C. All are for the bare face, and count from reactants that lie apart, so crowding changes them. A rate is the constant times each reactant's coverage, and a landing's is for one site at its dose's pressure. The bonds and the prefactor are rev-vdW-DF2's, and the prefactor goes with the electronic barrier at 300 °C. The lists of fastest steps rank only scissions, chosen transfers and desorption, and not additions or most other reverse steps, which may be faster.", "cycle": {"simulation": "rev-vdW-DF2's at 275 °C", "outcome": "self-limited growth, off the film's composition, with solid Al2O3 favoured", "its last cycle's balance for each Ru atom, to two figures, without traces but with side reactions, which an endless supply of gas can make huge": "RuO4(g) + 4 H2(g) → 0.024 RuAl(s) + 0.98 Ru(s) + 0.074 HCl(g) + 4 H2O(g)", "route": "One closed route along that cycle's net flows, for one unit of Ru. Others run beside it, so its net reaction needn't be the balance. On balance this route takes up no AlCl3.", "net": {"reaction": "RuO4(g) + 4 H2(g) → Ru(s) + 4 H2O(g)", "electronic energy, and free energy at 200, 300 and 400 °C with each gas at 1 bar, in eV": {"rev-vdW-DF2": [-6.41, -5.45, -5.4, -5.34], "r²SCAN+rVV10": [-7.19, -6.22, -6.18, -6.12], "optB88-vdW": [-6.09, -5.13, -5.08, -5.02], "RPBE": [-5.98, -5.02, -4.97, -4.91]}, "agreement": "The functionals agree on the sign at 300 °C, where they differ by up to 1.21 eV, or 22% of its mean size.", "by_other_methods": {"about": "Enthalpy at 298 K, partly from measurement. The gases and the solid's free atoms are in each method, in Gaussians, with rev-vdW-DF2's vibrations. The atoms condense by their elements' measured enthalpies of sublimation (CRC Handbook, 2000), and a compound forms from its elements in rev-vdW-DF2. It has no spin–orbit coupling, whose lowering of a heavy atom would put deposition further downhill. No rate or simulation uses it. Against the tabulated enthalpies of 12 reductions of gaseous halides and oxides by H₂, the mean absolute error was 0.46 eV (20% of the mean size) in ωB97M-V, 0.55 (23%) in ωB97M(2) and 0.35 (15%) in CCSD(T). So ωB97M-V missed our pass mark (0.5 eV and 15%). On the 26 reactions by which the slabs' methods were checked, the mean absolute error was 0.72 eV (21% of the mean size) in ωB97M-V, 0.85 (25%) in ωB97M(2) and 0.32 (9.4%) in CCSD(T). On the 3 that burn ligands, the mean absolute error was 1.68 eV (2.7% of the mean size) in ωB97M-V, 1.68 (2.7%) in ωB97M(2) and 0.32 (2.1%) in CCSD(T) (on the 1 that gave a value). No scored case had Rh or Ir.", "enthalpy_at_25_°C_eV": {"CCSD(T)": -7.99, "ωB97M-V": -9.75, "ωB97M(2)": -7.31}}}, "doses": [{"dose": "RuO4", "sum": "RuO4(g) → Ru(s) + 4 O*", "steps": [{"step": "RuO4(g) → RuO4*", "rev-vdW-DF2": [-6.36, 0.0, 3.8, 3.8, 3.7], "r²SCAN+rVV10": [-7.05, 0.0, 3.8, 3.8, 3.7], "optB88-vdW": [-6.66, 0.0, 3.8, 3.8, 3.7], "RPBE": [-4.11, 0.0, 3.8, 3.8, 3.7]}, {"step": "RuO4* → RuO3* + O*, with no saddle by assumption", "note": "Many starts of RuO4* fell apart as they relaxed on the learned potential PET-MAD, so the simulation lets it split and rejoin with no saddle, beside any path that has one. DFT didn't test that.", "reaction_energy_eV": {"rev-vdW-DF2": -0.13, "r²SCAN+rVV10": -0.18, "optB88-vdW": 0.01, "RPBE": -0.53}}, {"step": "RuO3* → RuO2* + O*", "note": "Its lowest proposed path had no saddle. Any further barrier is the height of a pose on that path over the lowest one.", "rev-vdW-DF2": [-0.71, 8.4, 9.1, 9.6], "r²SCAN+rVV10": [-0.92, 0.09, 11.4, 11.5, 11.6], "optB88-vdW": [-0.73, 0.35, 8.6, 9.2, 9.7], "RPBE": [-0.35, 0.61, 5.9, 7.0, 7.7], "log10_prefactor": 12.3}, {"step": "RuO2* → RuO* + O*", "rev-vdW-DF2": [-0.22, 0.32, 9.8, 10.4, 10.8], "r²SCAN+rVV10": [-0.18, 0.42, 8.8, 9.5, 10.1], "optB88-vdW": [-0.14, 0.3, 9.9, 10.5, 10.9], "RPBE": [-0.54, 0.14, 11.7, 12.0, 12.2], "bonds_at_the_saddle": "Ru–O 3.00 Å", "log10_prefactor": 13.2}, {"step": "RuO* → Ru(s) + O*, as at a kink, with no saddle by assumption", "reaction_energy_eV": {"rev-vdW-DF2": -2.07, "r²SCAN+rVV10": -2.3, "optB88-vdW": -2.05, "RPBE": -1.58}}]}, {"dose": "H2", "sum": "4 H2(g) + 4 O* → 4 H2O(g)", "steps": [{"step": "H2(g) → H2*", "times": "4", "rev-vdW-DF2": [-0.78, 0.0, 5.8, 5.7, 5.7], "r²SCAN+rVV10": [-0.94, 0.0, 5.8, 5.7, 5.7], "optB88-vdW": [-0.69, 0.0, 5.8, 5.7, 5.7], "RPBE": [-0.56, 0.0, 5.8, 5.7, 5.7]}, {"step": "H2* → 2 H*, with no saddle by assumption", "times": "4", "note": "Many starts of H2* fell apart as they relaxed on the learned potential PET-MAD, so the simulation lets it split and rejoin with no saddle, beside any path that has one. DFT didn't test that.", "reaction_energy_eV": {"rev-vdW-DF2": -0.52, "r²SCAN+rVV10": -0.66, "optB88-vdW": -0.5, "RPBE": -0.49}}, {"step": "H* + O* → OH*", "times": "8", "rev-vdW-DF2": [0.62, 1.42, -1.4, 1.2, 3.0], "r²SCAN+rVV10": [0.8, 1.7, -4.4, -1.3, 0.9], "optB88-vdW": [0.59, 1.41, -1.3, 1.3, 3.1], "RPBE": [0.53, 1.4, -1.2, 1.4, 3.2], "bonds_at_the_saddle": "O–H 1.39 Å", "log10_prefactor": 13.7}, {"step": "2 OH* → H2O* + O*", "times": "4", "rev-vdW-DF2": [0.3, 0.6, 6.7, 7.7, 8.3], "r²SCAN+rVV10": [0.21, 0.52, 7.6, 8.4, 8.9], "optB88-vdW": [0.34, 0.64, 6.4, 7.4, 8.1], "RPBE": [0.1, 0.58, 7.0, 7.9, 8.5], "bonds_at_the_saddle": "O–H 1.19 Å, H–O 1.27 Å", "log10_prefactor": 13.0}, {"step": "H2O* → H2O(g)", "times": "4", "rev-vdW-DF2": [0.54, 0.54, 9.8, 10.6, 11.1], "r²SCAN+rVV10": [0.66, 0.66, 8.5, 9.5, 10.2], "optB88-vdW": [0.53, 0.53, 9.8, 10.6, 11.1], "RPBE": [0.18, 0.18, 13.0, 13.1, 13.1], "log10_prefactor": 15.3}]}]}, "competing_reactions": {"fastest_steps_of_each_reactant_and_ligand": {"RuO4*": [{"step": "RuO4* → RuO3* + O*, with no saddle by assumption", "values": "as above"}, {"step": "RuO4* → RuO3* + O*", "note": "In DFT further bonds parted beyond its top.", "rev-vdW-DF2": [-0.13, 0.34, 10.1, 10.7, 11.2], "r²SCAN+rVV10": [-0.18, 0.35, 9.9, 10.6, 11.0], "optB88-vdW": [0.01, 0.3, 10.4, 11.0, 11.4], "RPBE": [-0.53, 0.25, 11.0, 11.4, 11.8], "bonds_at_the_saddle": "Ru–O 2.59 Å", "log10_prefactor": 13.7}, {"step": "RuO4* → RuO4(g)", "rev-vdW-DF2": [6.36, 6.36, -49.8, -38.1, -29.9], "r²SCAN+rVV10": [7.05, 7.05, -57.2, -44.2, -35.1], "optB88-vdW": [6.66, 6.66, -53.0, -40.7, -32.1], "RPBE": [4.11, 4.11, -25.9, -18.3, -13.1], "log10_prefactor": 17.8}], "AlCl3*": [{"step": "AlCl3* → AlCl2* + Cl*, with no saddle by assumption", "note": "Many starts of AlCl3* fell apart as they relaxed on the learned potential PET-MAD, so the simulation lets it split and rejoin with no saddle, beside any path that has one. DFT didn't test that.", "reaction_energy_eV": {"rev-vdW-DF2": 0.0, "r²SCAN+rVV10": 0.04, "optB88-vdW": 0.06, "RPBE": 0.02}}, {"step": "AlCl3* → AlCl2* + Cl*", "rev-vdW-DF2": [0.0, 0.11, 11.6, 11.8, 11.9], "r²SCAN+rVV10": [0.04, 0.11, 11.6, 11.8, 12.0], "optB88-vdW": [0.06, 0.12, 11.4, 11.7, 11.8], "RPBE": [0.02, 0.17, 10.9, 11.2, 11.5], "bonds_at_the_saddle": "Al–Cl 2.43 Å", "log10_prefactor": 12.8}, {"step": "AlCl3* → AlCl3(g)", "rev-vdW-DF2": [2.3, 2.3, -7.3, -3.2, -0.4], "r²SCAN+rVV10": [2.6, 2.6, -10.5, -5.9, -2.7], "optB88-vdW": [2.28, 2.28, -7.1, -3.1, -0.3], "RPBE": [1.22, 1.22, 4.2, 6.3, 7.7], "log10_prefactor": 17.0}], "H2*": [{"step": "H2* → 2 H*", "rev-vdW-DF2": [-0.52, 0.02, 13.0, 13.1, 13.1], "r²SCAN+rVV10": [-0.66, 0.01, 13.0, 13.1, 13.1], "optB88-vdW": [-0.5, 0.03, 13.0, 13.1, 13.1], "RPBE": [-0.49, 0.02, 13.0, 13.1, 13.1], "bonds_at_the_saddle": "H–H 1.18 Å", "log10_prefactor": 13.2}, {"step": "H2* → H2(g)", "rev-vdW-DF2": [0.78, 0.78, 6.4, 7.8, 8.7], "r²SCAN+rVV10": [0.94, 0.94, 4.7, 6.4, 7.5], "optB88-vdW": [0.69, 0.69, 7.4, 8.6, 9.4], "RPBE": [0.56, 0.56, 8.7, 9.7, 10.4], "log10_prefactor": 14.7}, {"step": "H2* + O* → OH* + H*", "note": "Its top is the highest of several saddles.", "rev-vdW-DF2": [0.1, -1.2, 1.3, 3.0], "r²SCAN+rVV10": [0.14, 1.59, -3.5, -0.6, 1.4], "optB88-vdW": [0.09, 1.35, -1.0, 1.4, 3.1], "RPBE": [0.04, -1.2, 1.2, 2.9], "bonds_at_the_saddle": "H–H 1.11 Å, H–O 1.28 Å", "log10_prefactor": 13.3}]}, "the_precursor_alone": {"about": "One dose and purge of the precursor on the clean face at 400 °C, in rev-vdW-DF2's simulation.", "gases_given_off_less_taken_up_per_nm2": {"RuO4(g)": -5.4, "RuO3(g)": 0.018}, "left_on_each_nm2": {"O*": 16, "AlO*": 5.5, "Al*": 0.14}, "one_of_its_routes": "RuO4(g) → Ru(s) + 4 O*", "steps": [{"step": "RuO4(g) → RuO4*", "values": "as above"}, {"step": "RuO4* → RuO3* + O*, with no saddle by assumption", "values": "as above"}, {"step": "RuO3* → RuO2* + O*", "values": "as above"}, {"step": "RuO2* → RuO* + O*", "values": "as above"}, {"step": "RuO* → Ru(s) + O*, as at a kink, with no saddle by assumption", "values": "as above"}]}, "by_thermodynamics": {"about": "Each reactant's most favourable overall reaction by itself or with the film, whatever its rate, among the calculated solids and this network's gases, by rev-vdW-DF2's free energy at 300 °C.", "RuO4": {"reaction": "8/3 RuAl(s) + RuO4(g) → 4/3 Al2O3(s) + 11/3 Ru(s)", "electronic energy, and free energy at 200, 300 and 400 °C with each gas at 1 bar, in eV": {"rev-vdW-DF2": [-14.75, -13.43, -13.17, -12.92], "r²SCAN+rVV10": [-15.98, -14.67, -14.41, -14.16], "optB88-vdW": [-15.32, -14.0, -13.75, -13.49], "RPBE": [-11.59, -10.28, -10.02, -9.76]}, "agreement": "The functionals agree on the sign at 300 °C, where they differ by up to 4.39 eV, or 34% of its mean size."}, "AlCl3": {"reaction": "AlCl3(g) → 1/2 [AlCl3]2(g)", "electronic energy, and free energy at 200, 300 and 400 °C with each gas at 1 bar, in eV": {"rev-vdW-DF2": [-0.63, -0.22, -0.14, -0.06], "r²SCAN+rVV10": [-0.72, -0.3, -0.23, -0.15], "optB88-vdW": [-0.65, -0.24, -0.16, -0.08], "RPBE": [-0.46, -0.05, 0.03, 0.11]}, "agreement": "The functionals disagree on the sign at 300 °C, where they differ by up to 0.26 eV, or 186% of its mean size."}, "H2": "none"}, "decomposition_in_the_gas": {"method": "Single points in Gaussian bases in our DFT code, on PBE0-D3(BJ) structures, for the single steps that a search with the learned potential OrbMol-v2 found likeliest. Saddles have transition-state theory's rates, and bonds that break without one a ceiling, from rejoining at every collision. The rates are for 10 Pa of the vapour in 100 Pa of N2, and are forward ones alone, so less is lost where the products rejoin. Surfaces, chains and routes of several steps aren't counted, and can be far faster. Against 5 measured rates of silanes' and aluminium alkyls' eliminations at high pressure, the rates were off by a mean factor of 18.1 in ωB97M-V, 19.8 in PBE0-D3(BJ) and 86.0 in r²SCAN-D4. As free-energy barriers, in ωB97M-V, 8 differences between them of over 0.2 eV (0.68 on average) were 29% off, and 100% had the right sign. So ωB97M-V missed our pass mark (tenfold, with differences under 50% off and 85% right in sign). No transition metal's rate was checked, nor the slowing at low pressure. These rates aren't in the simulation.", "RuO4": {"fastest_at_400_°C": "RuO4 → RuO3 + O", "doubts": ["Some of these results are doubtful; see the notes after them."], "log10 of a ceiling on the calculated channels' forward rate per second at 200, 300 and 400 °C": {"ωB97M-V": [-20.2, -14.3, -10.3], "PBE0-D3(BJ)": [-25.2, -18.4, -13.7], "r²SCAN-D4": [-33.4, -25.1, -19.3], "ωB97M(2)": [-27.5, -20.3, -15.3], "CCSD(T)": [-25.0, -18.2, -13.6]}, "notes_on_the_results": {"doubts": ["The total lacks RuO4 → RuO2 + O2, which has no rate but may be faster."]}}, "AlCl3": {"fastest_at_400_°C": "AlCl3 → AlCl2 + Cl", "log10 of a ceiling on the calculated channels' forward rate per second at 200, 300 and 400 °C": {"ωB97M-V": [-40.4, -30.4, -24.0], "PBE0-D3(BJ)": [-38.6, -28.8, -22.6], "r²SCAN-D4": [-38.8, -29.1, -22.9], "ωB97M(2)": [-39.3, -29.6, -23.4], "CCSD(T)": [-39.3, -29.6, -23.4]}, "notes_on_the_results": {"doubts": ["The splitting of Al2Cl6 isn't counted as decomposition. In ωB97M-V, 0.134% of the formula units in 10 Pa are single AlCl3 at 100 °C, and 99.8% at 400 °C. The total lacks their reactions with each other, and the oligomers' own channels."]}}, "H2": {"fastest_at_400_°C": "H2 → 2 H", "log10 of a ceiling on the calculated channels' forward rate per second at 200, 300 and 400 °C": {"ωB97M-V": [-39.8, -31.6, -25.8], "PBE0-D3(BJ)": [-38.0, -30.1, -24.5], "r²SCAN-D4": [-39.4, -31.3, -25.6], "ωB97M(2)": [-39.8, -31.6, -25.8], "CCSD(T)": [-40.2, -31.9, -26.1]}}}}, "simulated_growth": {"about": "Simulated every 25 °C. Growth is the metal's atoms a nm² in the last cycle, and counts from 0.15. It's unlimited, as in chemical vapour deposition, if it's over 30 or if a dose of the precursor by itself still deposits over a quarter as much after 200 to 1,900 s of it, on the shared steps, which lack any traps or routes that this cycle's add. That deposit may then still be changing, by tenfold or more. What one reactant deposits otherwise is named at about that share, and etching is a net loss of the metal. Such rates assume an endless supply of gas. Self-limited growth needn't be saturated, since the cycle may clear the residues that stop a reactant by itself. A window is where growth is self-limited, the metal's share of the deposit is within 9 at.% of the film's, the precursor doesn't go on depositing with its residues, and no foreign solid is named. One is named only if it's favoured at the end of every dose (in unlimited growth, of the precursor's), among the elements and the incomplete set of compounds, nearly all binary, that were calculated. The face also has to hold over one atom a nm² of each of its foreign elements, even if only in whole ligands, so a solid may be favoured within a window too. Of several, the one that gains most for each of its atoms is named, though another may be more stable. All four functionals put every checked deposition from a halide, a carbonyl or RuO4 too far uphill, by about half of its enthalpy's mean size, so a lack of growth, or etching, may be false even where they agree.", "doubt": "RuO3 leaves as fast as its vapour pressure in the model allows at 425 to 450 °C in rev-vdW-DF2; 625 to 650 °C in r²SCAN+rVV10; 450 to 475 and 525 °C in optB88-vdW. That rate is an upper bound, and the pressure can be several powers of ten off, so any etching, onset or end of growth there is unsure. Near or below the simulated amounts of O*, DFT's layers rebuild the face or react, so their saturation is unsure, and a real face may go on reacting.", "rev-vdW-DF2": {"outcomes": {"50 to 125 °C": "no growth of RuAl, with solid Al2O3 favoured", "150 to 475 °C": "self-limited growth, off the film's composition, with solid Al2O3 favoured", "500 to 650 °C": "self-limited growth, off the film's composition"}, "°C": [100, 150, 200, 250, 300, 350, 400], "Ru in a cycle": [0, 0.57, 1.6, 1.7, 2.0, 2.6, 3.2], "Al in a cycle": [0, 0, 0.011, 0.021, 0.081, 0.15, 0.45], "Ru from the precursor alone": [0, 0, 0.016, 0, 0, 0, 0], "still_changing_in_the_last_cycle": "175 to 200 °C", "at_125_°C_where_the_cycles_give_no_growth": {"left_on_each_nm2": {"H*": 5.7, "AlO*": 5.5, "RuO4*": 4.6, "O*": 1.1}, "most_limiting_step": "RuO4* + H* → RuO3(OH)*, in the dose and purge of H2. Its barrier on the bare face is 1.57 eV. Made ten times faster both ways, it raises the growth a few cycles later from 0.018 to 0.1, the most of 10 tried that pile up no residue. Over the last 20 of 200 more cycles the mean growth is 0.1 with that haste, and 0.018 without."}}, "r²SCAN+rVV10": {"outcomes": {"50 to 175 °C": "no growth of RuAl, with solid Al2O3 favoured", "200 to 475 °C": "self-limited growth, off the film's composition, with solid Al2O3 favoured", "500 to 650 °C": "self-limited growth, off the film's composition"}, "°C": [100, 150, 200, 250, 300, 350, 400], "Ru in a cycle": [0, 0.011, 0.3, 1.5, 2.8, 3.3, 3.8], "Al in a cycle": [0, 0, 0.0078, 0.025, 0.067, 0.27, 0.44], "Ru from the precursor alone": [0, 0, 0, 0, 0, 0, 0], "at_175_°C_where_the_cycles_give_no_growth": {"left_on_each_nm2": {"O*": 16, "H*": 7.9, "AlH2Cl*": 2.8, "AlO*": 2.5}, "most_limiting_step": "H* + O* → OH*, in the dose and purge of H2. Its barrier on the bare face is 1.70 eV. Made ten times faster both ways, it raises the growth a few cycles later from 0.058 to 0.57, the most of 10 tried that pile up no residue. Over the last 20 of 200 more cycles the mean growth is 0.57 with that haste, and 0.058 without."}}, "optB88-vdW": {"outcomes": {"50 to 175 °C": "no growth of RuAl, with solid Al2O3 favoured", "200 to 575 °C": "self-limited growth, off the film's composition, with solid Al2O3 favoured", "600 to 650 °C": "self-limited growth, off the film's composition"}, "°C": [100, 150, 200, 250, 300, 350, 400], "Ru in a cycle": [0, 0.071, 0.21, 0.68, 1.2, 1.3, 1.6], "Al in a cycle": [0, 0, 0, 0, 0.019, 0.087, 0.31], "Ru from the precursor alone": [0, 0, 0, 0, 0, 0, 0], "at_175_°C_where_the_cycles_give_no_growth": {"left_on_each_nm2": {"O*": 16, "AlO*": 5.4}, "most_limiting_step": "2 OH* → H2O* + O*, in the dose and purge of H2. Its barrier on the bare face is 0.64 eV. Made ten times faster both ways, it raises the growth a few cycles later from 0.12 to 0.46, the most of 8 tried that pile up no residue. Over the last 20 of 200 more cycles the mean growth is 0.46 with that haste, and 0.12 without."}}, "RPBE": {"outcomes": {"50 to 200 °C": "no growth of RuAl, with solid Al2O3 favoured", "225 to 500 °C": "self-limited growth, off the film's composition, with solid Al2O3 favoured", "525 to 650 °C": "self-limited growth, off the film's composition"}, "°C": [100, 150, 200, 250, 300, 350, 400], "Ru in a cycle": [0, 0, 0.12, 0.21, 0.39, 0.88, 1.4], "Al in a cycle": [0, 0, 0, 0.0068, 0.013, 0.041, 0.028], "Ru from the precursor alone": [0, 0, 0, 0, 0, 0, 0], "still_changing_in_the_last_cycle": "200 to 250 °C", "earlier_cycles_that_did_grow_where_the_last_doesn't,_if_ten_or_more": {"200 °C": 74}, "at_200_°C_where_the_cycles_give_no_growth": {"left_on_each_nm2": {"O*": 12, "AlCl*": 0.72}, "most_limiting_step": "None was confirmed. Making RuO3* → RuO2* + O* ten times faster both ways raises the growth a few cycles later from 0.12 to 0.19, the most of 15 tried that pile up no residue, but that gain fades. Over the last 20 of 200 more cycles the mean growth is 0.12 with that haste, and 0.085 without. No other step was followed so long."}}, "rev-vdW-DF2, if every adsorbate crowds every other": {"50 to 200 °C": "no growth of RuAl, with solid Al2O3 favoured", "225 to 500 °C": "self-limited growth, off the film's composition, with solid Al2O3 favoured", "525 to 650 °C": "self-limited growth, off the film's composition"}, "rev-vdW-DF2, if a metal atom can join or leave the film with one halogen, as at a kink": {"50 to 125 °C": "no growth of RuAl, with solid Al2O3 favoured", "150 to 475 °C": "self-limited growth, off the film's composition, with solid Al2O3 favoured", "500 to 650 °C": "self-limited growth, off the film's composition"}}, "one_simulated_cycle": {"about": "Cycle 100 of rev-vdW-DF2's simulation at 275 °C, on each nm². Only the largest amounts are given.", "doses": [{"dose": "RuO4", "gases_given_off_less_taken_up": {"RuO4(g)": -1.9}, "left_after_its_purge": {"O*": 16, "Cl*": 3.6, "AlO*": 2.5}, "change_in_solids": {"Ru(s)": 2.2, "RuAl(s)": -0.35}}, {"dose": "AlCl3", "gases_given_off_less_taken_up": {"AlCl3(g)": 0.078, "[AlCl3]2(g)": -0.062}, "left_after_its_purge": {"O*": 16, "Cl*": 3.7, "AlO*": 2.5}, "change_in_solids": {}}, {"dose": "H2", "gases_given_off_less_taken_up": {"H2(g)": -7.5, "H2O(g)": 7.4, "HCl(g)": 0.14}, "left_after_its_purge": {"O*": 11, "AlCl*": 2.0, "Cl*": 1.6, "AlO*": 0.09}, "change_in_solids": {"Ru(s)": -0.4, "RuAl(s)": 0.39}}]}, "simulated_window_up_to_400_°C": {"rev-vdW-DF2": "none", "r²SCAN+rVV10": "none", "optB88-vdW": "none", "RPBE": "none", "agreement": "No functional has one.", "rev-vdW-DF2, if every adsorbate crowds every other": "none", "rev-vdW-DF2, if a metal atom can join or leave the film with one halogen, as at a kink": "none", "self-limited growth, without the window's other conditions": {"rev-vdW-DF2": "150 to 400 °C", "r²SCAN+rVV10": "200 to 400 °C", "optB88-vdW": "200 to 400 °C", "RPBE": "225 to 400 °C"}}}